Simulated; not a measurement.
{"formula": "Rb3IO5", "space_group": "Cmcm", "property": "refractive index and optical absorption", "method": {"name": "r²SCAN by independent particles, moved to HSE06's gap, without excitons, local fields, phonons or spin–orbit coupling", "program": "dft", "known_error": "In our tests on 54 crystals with direct gaps over 1.2 eV, it missed the refractive index measured below the gap by 3% on average, while Abbe numbers were about a quarter too high, and absorption near the edge was often only half the measured."}, "notes": ["If p, d or f levels of I form a band edge, spin–orbit coupling mixes them, which can brighten a weak or forbidden transition, though not one that parity forbids, and can shrink the spread between polarisations.", "The onsets share the error of HSE06's gap. In our tests on 150 semiconductors to which it gave 1 to 4 eV, HSE06 missed the measured gap by 0.3 eV on average, and was up to about 1 eV too narrow in ionic ones.", "The remaining notes are on the crystal's structure and ground state.", "The gap in r²SCAN is typically 20 to 30% too narrow, by our tests."], "values": {"refractive_index_at_long_wavelengths": 1.68, "electronic_permittivity": 2.81, "refractive_index_at_589_nm": 1.7, "refractive_index_at_589_nm_by_polarisation": {"along a": 1.71, "along b": 1.68, "along c": 1.7}, "birefringence_at_long_wavelengths": 0.021, "birefringence_at_589_nm": 0.024, "abbe_number": 42, "onset_of_direct_absorption_at_1_per_μm_eV": 4.74, "onset_above_band_gap_eV": 0.84, "onset_of_direct_absorption_at_10_per_μm_eV": 5.49, "direct_absorption_at_589_nm_per_μm": 0, "efficiency_of_an_ideal_solar_cell_0.5_μm_thick_by_direct_absorption_percent": 0.0}, "structure": {"cell": {"a": 9.315, "b": 8.506, "c": 8.828}, "sites": [["Rb", "4c", 0, 0.197, 0.25], ["Rb", "8e", 0.2679, 0, 0], ["I", "4c", 0, 0.7369, 0.25], ["O", "4c", 0, 0.5216, 0.25], ["O", "8f", 0, 0.1639, 0.566], ["O", "8g", 0.1999, 0.741, 0.25]], "relaxed_in": "r²SCAN", "starting_structure": "a calculated one from the Materials Cloud three-dimensional crystals database, as copied in the data set Massive Atomic Diversity"}, "ground_state": {"method": "r²SCAN", "program": "dft", "energy_above_hull_meV_per_atom": 0, "magnetic_order": "none"}, "notes_on_the_results": {"notes": ["Every transition is moved up by 1.20 eV, which makes the least direct gap 3.90 eV, as in HSE06. That is also its band gap.", "The transition across r²SCAN's least direct gap, at Γ, is forbidden or nearly so: its Kane energy 2|p|²/m is under 0.01 eV. The first transition at that point whose mean Kane energy is 1 eV or more lies 1.08 eV higher.", "Direct absorption that is under 1 per μm, but can still matter in a thick piece, begins at the least direct gap of 3.90 eV.", "Some polarisation reaches 1 per μm at 4.68 eV, and at 4.90 eV all of them do, a spread of 0.22 eV. By axis, it is first reached at 4.90 eV along a, 4.75 eV along b and 4.68 eV along c.", "Up to 11 eV, the mean ε₂, smoothed, has peaks of 1.3 at 6.0 eV, 1.7 at 6.9 eV, 1.0 at 7.5 eV and 4.1 at 9.9 eV."]}, "run_times": {"this_property": ["HSE06 single point (18 atoms, 32 k-points): 19 s on 16 vCPUs (AMD EPYC).", "r²SCAN single point with independent-particle optics, 2 runs (18 atoms, 60 k-points): 25 s (1 k-point for the optics, 33 empty bands) and 6.1 min (68 empty bands) on 4 vCPUs (AMD EPYC).", "Together these used 31 vCPU-minutes."]}}